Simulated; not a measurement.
{"property": "energy of a planar fault", "host": "ZnSe", "host_structure": "zinc-blende", "fault": "intrinsic stacking fault on (1 1 1)", "condition": "−3% of normal strain", "series": ["The intrinsic stacking fault on (1 1 1) in zinc-blende ZnSe, by normal strain"], "definition": "The energy is the excess over the perfect crystal, for each unit of the fault's area. The strain lies along the normal, with the plane's lattice held. Every functional's energy is at r²SCAN's constant normal stress, and counts the work done against that, which is most of the strain's effect, so their agreement on it says little.", "method": "r²SCAN, with plane waves and PAW, in a periodic cell of 28 atoms with no vacuum, and one fault in its 44 Å. The stacking defines the structure, so none was searched for. The atoms and the cell relaxed along the normal, keeping the threefold symmetry. The plane waves faded out smoothly about a cutoff of 450 eV, with Gaussian smearing of 0.01 eV, and energies are taken to zero width. It was relaxed on 7×7×1 k-points, and its energy is on 12×12×1. The DFT code's search for lower electronic states ran on each final structure, and included magnetic ones. HSE06, PBEsol and LDA repeated it as single points on r²SCAN's structures, at 300, 300 and 300 eV. The structures were scaled by 0.994 for PBEsol and 0.983 for LDA, which brings the pure host to that functional's own volume. HSE06 took the coarser mesh, and its energies add r²SCAN's change from that to the finer one. TASK gave band edges alone. There is no spin–orbit coupling, and no vibration or temperature. Neighbours are listed out to 2.99 Å, or to 1.22 times the nearest one's distance if that is more.", "known_errors": "Against measured intrinsic, I2 and single Shockley faults in 20 semiconductors, the median error was 10% (6 mJ/m²) in r²SCAN, 11% in HSE06, 18% in PBEsol and 29% in LDA. r²SCAN missed by a factor of 1.7 to 4.6 in ZnO, where it was low, and in GaN, InN, BeO, ZnS and ZnSe, where it was high. Other stackings' energies weren't checked. Cells half as long again moved 14 faults' energies by 1.2 mJ/m² (0.5%) on average, and at most by 9 (2.5%). The effect of strain or of carriers hasn't been checked against measurements.", "fault_energy_mJ_per_m2": {"r2SCAN": 29.3, "HSE06": 20.4, "PBEsol": 29.2, "LDA": 33.3}, "agreement": "The methods agree on the sign. They span 12.9, or 46% of their mean size.", "band_edges": {"about": "These are one-electron levels of the repeated cell, with no exciton. Each shift is from the perfect crystal's edge, aligned by the atoms' potentials midway between faults, and a narrowing over the gap means that the bands overlap. r²SCAN looked for the edges at the crystal's valleys and along lines of the plane's zone, and the other functionals took its best k-points, which are in the cell's first two reciprocal vectors. A share is a level's within 4 Å of a fault's middle, where 21% of the atoms lie. A level that the fault binds weakly or repels depends on the faults' spacing, and on the field that their steps of potential leave between them. A shift away from the gap comes from the repetition, and a lone fault has none. Against 12 measured falls of an exciton's energy at stacking faults, HSE06's narrowing had a median error of 23% (0.03 eV). It was within 15% for six of seven faults in 4H-SiC and 78% too large for the (4,1) fault, and 31 to 52% too small in GaN, ZnO and GaAs. Other boundaries' levels weren't checked. Cells half as long again moved five narrowings by 0.02 eV (14%) on average, and more than doubled 3C-SiC's, which is polar.", "HSE06": {"perfect_gap_eV": 2.418, "narrowing_eV": -0.021, "last_filled_level": {"shift_eV": -0.009, "share_near_a_fault": 0.2, "k_in_the_plane": [0.0, 0.0]}, "first_empty_level": {"shift_eV": 0.012, "share_near_a_fault": 0.18, "k_in_the_plane": [0.0, 0.0]}}, "r2SCAN": {"perfect_gap_eV": 1.872, "narrowing_eV": -0.022, "last_filled_level": {"shift_eV": -0.009, "share_near_a_fault": 0.2, "k_in_the_plane": [0.0, 0.0]}, "first_empty_level": {"shift_eV": 0.013, "share_near_a_fault": 0.17, "k_in_the_plane": [0.0, 0.0]}}, "TASK": {"perfect_gap_eV": 2.923, "narrowing_eV": -0.024, "last_filled_level": {"shift_eV": -0.008, "share_near_a_fault": 0.2, "k_in_the_plane": [0.0, 0.0]}, "first_empty_level": {"shift_eV": 0.015, "share_near_a_fault": 0.16, "k_in_the_plane": [0.0, 0.0]}}, "agreement_on_the_narrowing": "The methods agree on the sign. They span 0.003, or 13% of their mean size."}, "rise_in_an_electron's_potential_energy_across_the_fault_towards_the_cation_face_eV": {"r2SCAN": 0.017, "HSE06": 0.022, "PBEsol": 0.013, "LDA": 0.004}, "at_the_fault_r2SCAN": {"energy_for_each_cell_of_the_plane_meV": 25.4, "area_of_that_cell_ang2": 13.9, "on_the_coarser_mesh_mJ_per_m2": 29.2, "expansion_along_the_normal_ang": 0.033, "layers_by_cubic_or_hexagonal_stacking": "cccccchhcccccc", "nearest_inequivalent_atoms": [{"element": "Se", "height_ang": -3.57, "stacking": "cubic", "neighbours_ang": "1 Zn at 2.417, 3 Zn at 2.436", "bader_charge_e": -0.84}, {"element": "Zn", "height_ang": -2.81, "stacking": "hexagonal", "neighbours_ang": "1 Se at 2.424, 3 Se at 2.436", "bader_charge_e": 0.84}, {"element": "Se", "height_ang": -0.38, "stacking": "hexagonal", "neighbours_ang": "1 Zn at 2.424, 3 Zn at 2.437", "bader_charge_e": -0.84}, {"element": "Zn", "height_ang": 0.38, "stacking": "hexagonal", "neighbours_ang": "1 Se at 2.423, 3 Se at 2.437", "bader_charge_e": 0.84}, {"element": "Se", "height_ang": 2.81, "stacking": "hexagonal", "neighbours_ang": "1 Zn at 2.423, 3 Zn at 2.435", "bader_charge_e": -0.84}, {"element": "Zn", "height_ang": 3.57, "stacking": "cubic", "neighbours_ang": "1 Se at 2.417, 3 Se at 2.435", "bader_charge_e": 0.84}]}, "perfect_crystal_r2SCAN": {"space_group": "F-43m (216)", "unstrained_cell_to_which_the_indices_refer": {"a_ang": 5.667, "b_ang": 5.667, "c_ang": 5.667, "alpha": 90.0, "beta": 90.0, "gamma": 90.0}, "bulk_modulus_at_fixed_shape_and_sites_GPa": 65, "unstrained_gap_eV": 1.88, "stress_xx_yy_zz_GPa_tension_positive": [-1.3, -1.3, -3.8], "atoms": [{"element": "Se", "neighbours_ang": "1 Zn at 2.418, 3 Zn at 2.434", "bader_charge_e": -0.83}, {"element": "Zn", "neighbours_ang": "1 Se at 2.418, 3 Se at 2.434", "bader_charge_e": 0.83}]}, "structure_r2SCAN": {"space_group": "P3m1 (156)", "cell_ang": [[4.007, 0.0, 0.0], [2.003, 3.47, 0.0], [0.0, 0.0, 44.462]], "atoms_ang": ["Zn 0.000 0.000 -0.017", "Se 0.000 0.000 2.401", "Zn 4.007 2.313 3.157", "Se 4.007 2.313 5.574", "Zn 2.003 1.157 6.330", "Se 2.003 1.157 8.748", "Zn 0.000 0.000 9.504", "Se 0.000 0.000 11.921", "Zn 4.007 2.313 12.677", "Se 4.007 2.313 15.095", "Zn 2.003 1.157 15.850", "Se 2.003 1.157 18.268", "Zn 0.000 0.000 19.031", "Se 0.000 0.000 21.455", "Zn 2.003 1.157 22.223", "Se 2.003 1.157 24.645", "Zn 0.000 0.000 25.405", "Se 0.000 0.000 27.821", "Zn 4.007 2.313 28.577", "Se 4.007 2.313 30.995", "Zn 2.003 1.157 31.751", "Se 2.003 1.157 34.168", "Zn 0.000 0.000 34.924", "Se 0.000 0.000 37.342", "Zn 4.007 2.313 38.098", "Se 4.007 2.313 40.515", "Zn 2.003 1.157 41.271", "Se 2.003 1.157 43.689"]}, "run_times": ["r²SCAN relaxation of the perfect crystal, in the DFT code (2 atoms): 9 s on 8 vCPUs (AMD EPYC).", "r²SCAN relaxation of a fault, with single points of it and of the perfect crystal, in the DFT code (28 atoms): 396 s on 16 vCPUs (Intel Xeon 6975P-C).", "HSE06 single points on r²SCAN's structures, in the DFT code (28 atoms): 406 s on 16 vCPUs (AMD EPYC).", "PBEsol search for the perfect crystal's volume, in the DFT code (2 atoms): 4 s on 8 vCPUs (AMD EPYC).", "PBEsol single points on r²SCAN's structures, in the DFT code (28 atoms): 147 s on 16 vCPUs (AMD EPYC 9755).", "LDA search for the perfect crystal's volume, in the DFT code (2 atoms): 4 s on 8 vCPUs (AMD EPYC).", "LDA single points on r²SCAN's structures, in the DFT code (28 atoms): 133 s on 16 vCPUs (Intel Xeon).", "TASK single points on r²SCAN's structures, in the DFT code (28 atoms): 264 s on 16 vCPUs (Intel Xeon)."]}